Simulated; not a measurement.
{"formula": "La3SbSe6", "space_group": "Cmc2_1", "property": "band gap under pressure", "method": {"name": "r²SCAN+rVV10, from cells of slightly less and more volume with the shape and atoms relaxed, at 0 K", "program": "dft", "known_error": "In our tests of r²SCAN on nine mostly stiff crystals without moments, the gap's dE/d ln V was on average 1.0 eV from the measured one and its dE/dP 7 meV per GPa, though a soft crystal's error per GPa can be many times that."}, "notes": ["The slopes leave out spin–orbit coupling, which can change them.", "The remaining notes are on the crystal's structure and ground state.", "The gap in r²SCAN+rVV10 is typically 20 to 30% too narrow, by our tests."], "caution": "Some of these results are doubtful; see the notes after them.", "structure": {"cell": {"a": 11.512, "b": 14.414, "c": 7.29}, "sites": [["La", "4a", 0, 0.098, 0], ["La", "8b", 0.1837, 0.3997, 0.0967], ["Sb", "4a", 0, 0.3242, 0.6155], ["Se", "4a", 0, 0.2663, 0.2505], ["Se", "4a", 0, 0.49, 0.8537], ["Se", "8b", 0.1643, 0.0294, 0.2967], ["Se", "8b", 0.1649, 0.2398, 0.801]], "relaxed_in": "r²SCAN+rVV10", "starting_structure": "a calculated one from the Alexandria database"}, "values": {"gap_slope_with_pressure_meV_per_GPa": -83.3, "gap_slope_with_log_volume_eV": 3.92, "least_direct_gap_slope_with_log_volume_eV": null, "hydrostatic_bulk_modulus_GPa": 47.1}, "ground_state": {"method": "r²SCAN+rVV10", "program": "dft", "energy_above_hull_meV_per_atom": 63, "band_gap_eV": 1.35, "band_gap_with_spin_orbit_eV": 1.32, "magnetic_order": "none"}, "notes_on_the_results": {"notes": ["With 2% less and more volume (steps of 0.02 in ln V), and the shape and atoms relaxed, the pressure changes by +1.00 and −0.88 GPa, which is a bulk modulus of 47.1 GPa. Each 1% of volume changes a by 0.31%, b by 0.30% and c by 0.39%.", "The r²SCAN+rVV10 gap changes by −76 meV when squeezed and by +81 meV when stretched, so dE/d ln V is 3.92 eV and dE/dP is −83.3 meV per GPa.", "The least direct gap changes by −45 meV when squeezed and by +54 meV when stretched. Those make no single slope. The squeezed side alone gives a dE/d ln V of 2.26 eV and the stretched side 2.71, and neither counts as a result.", "Its elastic constants didn't settle whether the structure is mechanically stable, and these results are for it with its symmetry kept."]}, "run_times": {"this_property": ["r²SCAN+rVV10 relaxation in a fixed cell, 8 runs (20 atoms, 72 k-points): from 54 s (4 steps) to 3.0 min (7 steps) on 16 vCPUs (Intel Xeon), summing to 15 min.", "r²SCAN+rVV10 single point with band energies, 3 runs (20 atoms, bands at 35 k-points): from 23 s (16 k-points) to 59 s (3×3×3 k-mesh) on 16 vCPUs (Intel Xeon), summing to 2.3 min.", "Together these used 4.5 vCPU-hours."]}}